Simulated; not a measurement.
{"title": "HF adding across the Si–N back bond (to *NH) of (*N)₂(*NH)SiF, on β-Si₃N₄(0001) with 6.0 OH and 6.0 NH per nm²", "sort": "addition across a back bond", "process": "chemical etching, by neutral molecules or atoms in a vacuum, with no ions, light or solvent", "equation": "(*N)₂(*NH)SiF + HF(g) → (*N)₂SiF₂···*NH₂", "notation": "A star marks an atom that is bound to the rest of the solid, a dot a dangling bond, and (g) one molecule or atom in the gas.", "surface": "β-Si₃N₄(0001) with 6.0 OH and 6.0 NH per nm². On the reacting Si atom, F took the place of OH.", "molecules": ["HF, hydrogen fluoride"], "series": [{"series": "A molecule breaks one of a surface atom's bonds (the proton's relay: none; the surface: β-Si₃N₄(0001) with 6.0 OH and 6.0 NH per nm²; the site: 1; the bond: to *NH (a back bond); the atom's end groups: F; the atom's bonds to the solid: 3)", "what_changes": "the etchant", "here": "HF"}, {"series": "A molecule breaks one of a surface atom's bonds (the etchant: HF; the surface: β-Si₃N₄(0001) with 6.0 OH and 6.0 NH per nm²; the site: 1; the bond: to *NH (a back bond); the atom's end groups: F; the atom's bonds to the solid: 3)", "what_changes": "the proton's relay", "here": "none"}, {"series": "A molecule breaks one of a surface atom's bonds (the etchant: HF; the proton's relay: none; the surface: β-Si₃N₄(0001) with 6.0 OH and 6.0 NH per nm²; the site: 1; the atom's end groups: F; the atom's bonds to the solid: 3; the kind of bond: one to the solid)", "what_changes": "the bond", "here": "to *NH (a back bond)"}, {"series": "A molecule breaks one of a surface atom's bonds (the etchant: HF; the proton's relay: none; the surface: β-Si₃N₄(0001) with 6.0 OH and 6.0 NH per nm²; the site: 1; the bond: to *NH (a back bond); the atom's bonds to the solid: 3)", "what_changes": "the atom's end groups", "here": "F"}, {"series": "A molecule breaks one of a surface atom's bonds (the etchant: HF; the proton's relay: none; the atom's end groups: F; the atom's bonds to the solid: 3; the kind of bond: one to the solid)", "what_changes": "the surface and its site, and where an atom has unlike bonds the one that breaks", "here": "β-Si₃N₄(0001) with 6.0 OH and 6.0 NH per nm²; site 1; (*N)₂(*NH)SiF; bond to *NH (a back bond)"}, {"series": "A molecule breaks one of a surface atom's bonds (the etchant: HF; the proton's relay: none; the surface: β-Si₃N₄(0001) with 6.0 OH and 6.0 NH per nm²; the site: 1; the atom's end groups at first: F; the kind of bond: one to the solid; the earlier steps' gas: HF)", "what_changes": "the number of earlier steps on that atom, and where an atom has unlike bonds the one that breaks", "here": "0, (*N)₂(*NH)SiF, bond to *NH (a back bond)"}], "method": {"slab": "The slab was cut from the bulk crystal, with five atomic planes. Its lowest layers are held at the bulk's places, and their cut bonds are capped with H. Its top was annealed with the learned potential PET-MAD-S 1.6, and r²SCAN+rVV10 then chose among several forms. For this record DFT relaxed all but the 60 held atoms of the slab's 149 (Si₄₅N₆₀H₃₅O₈F), in a periodic cell of 13.16 by 13.16 Å at 120° (1.50 nm²) that is 25 Å high. The cell's sides and the held atoms' places were set beforehand, with our DFT code, another plane-wave PAW code.", "dft": "Plane-wave PAW DFT in VASP 6.6.1, with a cutoff of 500 eV, the Γ point alone, Gaussian smearing of 0.01 eV and a dipole correction. Each gas is one molecule in a box, at the same cutoff. The PAW datasets are VASP's F_GW_new, H_GW, N_GW_new, O_GW_new and Si, whose projectors are applied in real space on slabs. Structures were converged on r²SCAN+rVV10's own forces, to 0.03 eV/Å unless a doubt says otherwise, by our optimiser, in which a learned potential only chooses the next point. Each energy is then a single point from a fresh start, with its total moment held at a whole number. Where a closed shell on a slab had orbitals that polarise easily, or a narrow gap, a start with opposed moments was tried too, and a triplet if that won, if the gap was narrow or, in r²SCAN+rVV10, if one atom had filled and empty levels close together. A molecule with a small gap was tried at other total moments. Other methods began from r²SCAN+rVV10's moments, and on a slab kept an open shell's total. The lowest state is given, and that search can miss a lower one. The values in HSE06-D3(BJ), rev-vdW-DF2 and RPBE are such single points on r²SCAN+rVV10's structures, and not those methods' own minima or saddles. RPBE has no dispersion term, so can put a state that dispersion binds, as it does a large adsorbed molecule, far too high. Short launches in RPBE start each run, seed its spins, and print the charges of r²SCAN+rVV10's orbitals, which they then hold still. Their energies and forces, of which VASP can warn, aren't used. HSE06's exact exchange is on VASP's coarser grid (PRECFOCK = Fast), which by an estimate puts about 1% of such cases off by 0.02 to 0.05 eV, or over 10% of a small value.", "search": "Paths were searched with the potential PET-MAD (PET-MAD-S 1.6, learned from r²SCAN without spin), with D3(BJ) added. From 1 choice of reacting atoms it relaxed 155 poses with the bonds half made, tried to climb from 5 of them to saddles, and drove the bonds from 16 other starts, and found 21 paths, repeats included. 2 of the lowest paths were then tried in DFT. The record gives one that runs downhill from the gas if there is one, and otherwise the lowest, preferring those without side reactions. Each saddle has a negative curvature in DFT, and was followed down on both sides. A lower path, or another reaction altogether, may exist. Any barrier between the gas and the path's start wasn't searched for in DFT. Beside those counts, a second search from 25 new starts, with another learned potential, offered DFT one further path. The lowest product was also sought by a second search, from new starts. DFT also relaxed an adsorbed form that an earlier search had met on this surface, for this step or another. That gave the adsorbed complex.", "clusters": "A value “on a cluster” is the slab's in HSE06-D3(BJ), plus the named method's less HSE06-D3(BJ)'s on H9F2N3Si2, which is cut from each structure around the reacting atoms, with H on its 7 cut bonds. A gas is its own cluster. Those runs are PySCF's, all-electron and scalar-relativistic (X2C), with density fitting and no counterpoise correction. The functionals are in x2c-TZVPPall with added diffuse functions, and the VV10 and rVV10 terms are evaluated on densities that were converged without them. CCSD(T) is on restricted Hartree–Fock orbitals in x2c-TZVPPall, with a frozen core, and without the empty natural orbitals that MP2 and HSE06 hardly fill. MP2 adds those orbitals and the step to x2c-QZVPPall with diffuse functions, without extrapolating. Whatever the cluster leaves out, such as most of a molecule's binding by dispersion, stays the hybrid's. As a test of the cut, the change from r²SCAN+rVV10 to HSE06-D3(BJ) in the barrier differs by 0.01 eV between cluster and slab, or 1% of that value. In six steps of deposition, ωB97M-V's values on a cluster lay a mean 0.07 eV (6%) from its values on the whole slab in our DFT code, mostly binding more, and 0.19 eV (25%) for one adsorption.", "zero_point_terms": "They are harmonic, from the vibrations of 9 atoms at and around the reacting bonds, with all the others held. DFT's are from central differences of 0.03 Å, which soften the turning of an X–H, so that a free H₂'s or HF's reads up to about 200i cm⁻¹. "}, "known_errors": ["Where 17 saddles from the same search were set against experiments, mostly for small molecules on silicon and metals, r²SCAN+rVV10's energy from the gas was off by 0.38 eV on average (70% of their mean size), and too low in 16. Against seven measured activation energies of eliminations from silanes, halodisilanes and germanes in the gas, r²SCAN+rVV10 with zero-point terms was off by 0.18 eV on average (8%), and missed our mark on the changes between like reactions (0.28 eV off, or about 100% of their mean size). On those molecules ωB97M-V (7%) and CCSD(T) (5%) met our marks. The highest step of one atom's removal didn't predict the measured activation energies of eight whole etches of Si and SiO₂, and missed our mark. Three of those, all by halogens or their atoms, had a stage for which no path to a stable product was found, and the other five were off by 0.8 eV on average (about 80%). These checks, and any counts of repeated searches, are from calculations in our DFT code, another code. The quickest 26 of 28 steps that were searched afresh in both codes had the same sort of outcome, though in one a search found only a part of the path. Their r²SCAN+rVV10 barriers and other energies differed by a mean 0.018 eV (under 2%), and by at most 0.05 eV but for two reaction energies (0.13 and 0.28 eV), whose searches probably found different products. The other 2 weren't compared.", "In a random 44 steps with a whole barrier, a harder search from another seed moved that by a mean 0.04 eV (3%), and lowered no highest saddle by over 0.05 eV, but in two it found only a barrier 0.3 or 0.5 eV (5 or 48%) higher. Of eight with a partial or stray path, it lowered one by 1.05 eV (75% of those barriers' mean). Of 11 with no barrier, it gave a saddle in one. ", "Energies are electronic ones, extrapolated to no smearing, with no zero-point, thermal or entropy terms and no spin–orbit coupling. They hold for this slab and coverage, and the slab's size wasn't varied for this case."], "reacting_bonds": {"mechanism_searched": "The reacting Si atom gains F, and its N gains H. The learned potential found no product in which those two stay apart, so they may keep a dative bond (···).", "site_and_mechanism": "directly", "bonds_to_form": ["Si85–F150", "N99–H151"], "bonds_to_break": ["F150–H151"], "bonds_free_to_break_or_stay": ["Si85–N99"]}, "outcome": "One saddle was found on the path.", "values": [{"quantity": "barrier", "definition": "The energy of the saddle less that of the adsorbed complex. The path itself starts 0.36 eV above the latter, and no barrier between those two was calculated.", "eV": {"r²SCAN+rVV10": 1.27, "CCSD(T) on a cluster": 1.51, "HSE06-D3(BJ)": 1.41, "rev-vdW-DF2": 1.27, "RPBE": 1.57, "ωB97M-V on a cluster": 1.38}, "agreement": "The slab's 3 methods with dispersion span 0.14 eV, or 11% of r²SCAN+rVV10's value.", "zero_point_term_to_add_eV": {"r²SCAN+rVV10": 0.02}}, {"quantity": "saddle's energy from the gas", "definition": "The energy of the saddle less that of the reactants apart. It's negative where the saddle lies below the gas's level.", "eV": {"r²SCAN+rVV10": 0.65, "CCSD(T) on a cluster": 0.96, "HSE06-D3(BJ)": 0.85, "rev-vdW-DF2": 0.69, "RPBE": 1.27, "ωB97M-V on a cluster": 0.82}, "agreement": "The slab's 3 methods with dispersion agree on the sign, and span 0.20 eV, or 31% of r²SCAN+rVV10's value. RPBE, without dispersion, has the same sign as r²SCAN+rVV10.", "zero_point_term_to_add_eV": {"r²SCAN+rVV10": 0.1}}, {"quantity": "reverse barrier", "definition": "The energy of the saddle less that of the path's end.", "eV": {"r²SCAN+rVV10": 0.41, "CCSD(T) on a cluster": 0.51, "HSE06-D3(BJ)": 0.44, "rev-vdW-DF2": 0.38, "RPBE": 0.38, "ωB97M-V on a cluster": 0.44}, "agreement": "The slab's 3 methods with dispersion span 0.06 eV, or 15% of r²SCAN+rVV10's value.", "zero_point_term_to_add_eV": {"r²SCAN+rVV10": -0.05}}, {"quantity": "adsorption energy", "definition": "The energy of the adsorbed complex less that of the reactants apart. It's negative where the gas binds, before it reacts. Only places near the reacting sites were searched.", "eV": {"r²SCAN+rVV10": -0.63, "CCSD(T) on a cluster": -0.55, "HSE06-D3(BJ)": -0.56, "rev-vdW-DF2": -0.58, "RPBE": -0.3, "ωB97M-V on a cluster": -0.56}, "agreement": "The slab's 3 methods with dispersion agree on the sign, and span 0.07 eV, or 11% of r²SCAN+rVV10's value. RPBE, without dispersion, has the same sign as r²SCAN+rVV10.", "zero_point_term_to_add_eV": {"r²SCAN+rVV10": 0.08}}, {"quantity": "reaction energy", "definition": "The energy of the path's end less that of the reactants apart. It's negative where the step releases energy. The product is the minimum in which this path ends, and may not be the lowest.", "eV": {"r²SCAN+rVV10": 0.24, "CCSD(T) on a cluster": 0.45, "HSE06-D3(BJ)": 0.42, "rev-vdW-DF2": 0.31, "RPBE": 0.89, "ωB97M-V on a cluster": 0.38}, "agreement": "The slab's 3 methods with dispersion agree on the sign, and span 0.18 eV, or 75% of r²SCAN+rVV10's value. RPBE, without dispersion, has the same sign as r²SCAN+rVV10.", "zero_point_term_to_add_eV": {"r²SCAN+rVV10": 0.15}}], "rate_constants": {"about": "log₁₀ of rates in s⁻¹ over one saddle at one site, by harmonic transition-state theory. Each takes its method's energies, and r²SCAN+rVV10's quantum vibrations of the atoms that the zero-point terms cover, with those under 50 cm⁻¹ raised to that. The spread is that of the methods with dispersion. It isn't the whole error, since tunnelling, other paths, anharmonic motion and the other atoms' entropy are left out. None is given where a barrier is too low for the theory, or from a molecule that the method binds by under 3kT. They haven't been checked against measurements, and aren't rates of growth or etching.", "tables": [{"of": "From the gas over the saddle. It's for a free site and an ideal gas at 1 Torr, and holds while adsorbed molecules mostly desorb again. None is given where they would mostly fill the site.", "rates": [{"celsius": 25, "log10_per_second": {"r²SCAN+rVV10": -9.8, "CCSD(T) on a cluster": -15.0, "HSE06-D3(BJ)": -13.3, "rev-vdW-DF2": -10.5, "RPBE": -20.3, "ωB97M-V on a cluster": -12.7}, "spread_in_decades": 5.2}, {"celsius": 250, "log10_per_second": {"r²SCAN+rVV10": -4.6, "CCSD(T) on a cluster": -7.6, "HSE06-D3(BJ)": -6.6, "rev-vdW-DF2": -5.0, "RPBE": -10.5, "ωB97M-V on a cluster": -6.3}, "spread_in_decades": 3.0}, {"celsius": 600, "log10_per_second": {"r²SCAN+rVV10": -1.8, "CCSD(T) on a cluster": -3.6, "HSE06-D3(BJ)": -3.0, "rev-vdW-DF2": -2.0, "RPBE": -5.3, "ωB97M-V on a cluster": -2.8}, "spread_in_decades": 1.8}]}, {"of": "From the adsorbed complex over the saddle. The molecule can desorb instead, so this doesn't rank gases by how readily they react.", "rates": [{"celsius": 25, "log10_per_second": {"r²SCAN+rVV10": -9.6, "CCSD(T) on a cluster": -13.6, "HSE06-D3(BJ)": -12.0, "rev-vdW-DF2": -9.5, "RPBE": -14.7, "ωB97M-V on a cluster": -11.5}, "spread_in_decades": 4.1}, {"celsius": 250, "log10_per_second": {"r²SCAN+rVV10": -0.2, "CCSD(T) on a cluster": -2.5, "HSE06-D3(BJ)": -1.6, "rev-vdW-DF2": -0.1, "RPBE": -3.1, "ωB97M-V on a cluster": -1.3}, "spread_in_decades": 2.4}, {"celsius": 600, "log10_per_second": {"r²SCAN+rVV10": 4.8, "CCSD(T) on a cluster": 3.4, "HSE06-D3(BJ)": 3.9, "rev-vdW-DF2": 4.8, "RPBE": null, "ωB97M-V on a cluster": 4.1}, "spread_in_decades": 1.4}]}, {"of": "Backwards from the path's end over the saddle.", "rates": [{"celsius": 25, "log10_per_second": {"r²SCAN+rVV10": 6.7, "CCSD(T) on a cluster": 5.0, "HSE06-D3(BJ)": 6.2, "rev-vdW-DF2": 7.2, "RPBE": 7.2, "ωB97M-V on a cluster": 6.1}, "spread_in_decades": 2.2}, {"celsius": 250, "log10_per_second": {"r²SCAN+rVV10": 9.5, "CCSD(T) on a cluster": 8.5, "HSE06-D3(BJ)": 9.3, "rev-vdW-DF2": 9.8, "RPBE": 9.8, "ωB97M-V on a cluster": 9.2}, "spread_in_decades": 1.3}, {"celsius": 600, "log10_per_second": {"r²SCAN+rVV10": 11.0, "CCSD(T) on a cluster": 10.4, "HSE06-D3(BJ)": 10.9, "rev-vdW-DF2": 11.2, "RPBE": 11.2, "ωB97M-V on a cluster": 10.8}, "spread_in_decades": 0.8}]}]}, "notes": ["A separate search over sites and conformers found no product of this equation alone that lies more than 0.05 eV below this path's."], "states": {"about": "All of these are r²SCAN+rVV10's, unless a key names another method. An atom's number is its place in the cell, and a bonded neighbour is any atom within about 1.3 times the sum of the covalent radii, which at a saddle can be a mere contact. Energies count from the surface before the step, with any arriving gas far away. An imaginary wavenumber is from DFT's curvature along a direction that the optimiser's model gave, so its size is roughly a lower limit. Stiff vibrations are the harmonic ones above 1300 cm⁻¹, of the atoms around the reacting bonds alone. A slab's gap and edges are those of the whole thin slab at its k-points, surface states and underside included, so they aren't the material's own. Where a molecule has no bound empty level, its LUMO is a state of its box. The dipole is the whole cell's, and is positive where its positive end is on top. Bader's charges are from VASP's smooth valence density, in basins that critic2 found, and in tests lay up to 0.23 e from those of our DFT code (about 6% of Si's, and 10% of H's). ", "in_order": [{"state": "the surface before the step", "is": "a minimum", "lengths_Å": {"Si85–N99": 1.71}, "stiff_vibrations_per_cm": [3399], "bonded_neighbours_Å": {"Si85": "F149 1.60, N99 1.71, N94 1.71, N79 1.72", "N99": "H132 1.02, Si85 1.71, Si72 1.73"}, "bader_charges_e": {"Si85": 3.15, "N99": -2.0}, "gap_eV": {"r²SCAN+rVV10": 4.62, "HSE06-D3(BJ)": 4.99}, "band_edges_from_the_vacuum_eV": {"r²SCAN+rVV10": {"highest_filled": -6.56, "lowest_empty": -1.94}, "HSE06-D3(BJ)": {"highest_filled": -7.22, "lowest_empty": -2.22}}, "dipole_e_Å": -1.18, "angles_deg": {"Si85–N99–Si72": 125}}, {"state": "the arriving gas", "is": "a molecule of HF", "lengths_Å": {"F150–H151": 0.92}, "stiff_vibrations_per_cm": [4055], "bonded_neighbours_Å": {"F150": "H151 0.92", "H151": "F150 0.92"}, "bader_charges_e": {"F150": -0.77, "H151": 0.77}, "homo_lumo_gap_eV": {"r²SCAN+rVV10": 9.72, "HSE06-D3(BJ)": 10.73}}, {"state": "the adsorbed complex", "is": "a minimum off the path, the lowest that was found with the gas whole, which may lie at another site", "energy_eV": -0.63, "lengths_Å": {"F150–H151": 0.97, "H151–O137": 1.56, "F150–H147": 1.71}, "stiff_vibrations_per_cm": [3083, 3407], "bonded_neighbours_Å": {"O137": "H140 1.00, Si88 1.66", "H147": "O144 0.98", "F150": "H151 0.97", "H151": "F150 0.97"}, "bader_charges_e": {"O137": -1.49, "H147": 0.7, "F150": -0.82, "H151": 0.78, "sum over the atoms from the gas": -0.04}, "gap_eV": {"r²SCAN+rVV10": 4.63, "HSE06-D3(BJ)": 5.01}, "dipole_e_Å": -1.27}, {"state": "the path's start", "is": "a minimum", "energy_eV": -0.26, "lengths_Å": {"Si85–F150": 3.31, "N99–H151": 1.9, "F150–H151": 0.96, "Si85–N99": 1.72}}, {"state": "the saddle", "is": "a saddle", "energy_eV": 0.65, "lengths_Å": {"Si85–F150": 2.25, "N99–H151": 1.03, "F150–H151": 1.68, "Si85–N99": 1.82}, "angles_deg": {"H151–F150–Si85": 68, "N99–Si85–F150": 70, "F150–H151–N99": 120, "Si85–N99–H151": 100}, "imaginary_wavenumber_per_cm": 262, "stiff_vibrations_per_cm": [1560, 3195, 3214], "bonded_neighbours_Å": {"Si85": "F149 1.61, F150 2.25, N79 1.73, N94 1.75, N99 1.82", "N99": "H132 1.03, H151 1.03, Si72 1.81, Si85 1.82", "F150": "Si85 2.25", "H151": "N99 1.03"}, "bader_charges_e": {"Si85": 3.14, "N99": -1.85, "F150": -0.83, "H151": 0.55, "sum over the atoms from the gas": -0.28}, "gap_eV": {"r²SCAN+rVV10": 4.62, "HSE06-D3(BJ)": 5.03}, "dipole_e_Å": -1.21}, {"state": "the path's end", "is": "a minimum", "energy_eV": 0.24, "lengths_Å": {"Si85–F150": 1.69, "N99–H151": 1.03, "F150–H151": 1.95, "Si85–N99": 1.9}, "stiff_vibrations_per_cm": [1637, 3204, 3273], "bonded_neighbours_Å": {"Si85": "F149 1.66, F150 1.69, N79 1.77, N94 1.81, N99 1.90", "N99": "H132 1.03, H151 1.03, Si72 1.78, Si85 1.90", "F150": "Si85 1.69", "H151": "N99 1.03"}, "bader_charges_e": {"Si85": 3.18, "N99": -1.8, "F150": -0.86, "H151": 0.52, "sum over the atoms from the gas": -0.34}, "gap_eV": {"r²SCAN+rVV10": 4.62, "HSE06-D3(BJ)": 5.01}, "dipole_e_Å": -1.06}]}, "structures": {"about": "Positions in Å of the reacting groups and the atoms that hold them, with the vacuum along +z. The minima and saddles are r²SCAN+rVV10's. The slab is periodic in its plane, so two bonded atoms may be printed a cell apart.", "the path's start": "Si72 -1.15 2.37 11.59; N79 2.00 1.40 11.52; Si85 1.60 2.25 12.95; N94 2.20 3.83 13.12; N99 -0.12 2.27 13.00; H132 -0.49 2.88 13.74; F149 2.17 1.43 14.20; F150 -0.09 0.25 14.97; H151 -0.03 0.80 14.19", "the saddle": "Si72 -1.22 2.44 11.51; N79 1.91 1.35 11.58; Si85 1.53 2.10 13.09; N94 2.14 3.74 13.13; N99 -0.23 2.54 13.01; H132 -0.41 3.43 13.51; F149 2.42 1.48 14.28; F150 0.29 0.46 14.02; H151 -0.63 1.81 13.62", "the path's end": "Si72 -1.22 2.46 11.49; N79 1.90 1.34 11.60; Si85 1.51 1.99 13.20; N94 2.13 3.69 13.17; N99 -0.27 2.61 12.99; H132 -0.42 3.54 13.40; F149 2.73 1.50 14.23; F150 0.65 0.76 13.99; H151 -0.81 2.01 13.64"}, "notes_on_the_results": {"doubts": ["The crystal's own narrow channels run straight through the slab, to its held back. Its lowest empty level lies at its back."]}, "run_times": ["search for the lowest product with the learned potential PET-MAD and D3(BJ), 2 runs (151 atoms): 343 to 726 s each on 16 vCPUs (AMD EPYC, Intel Xeon).", "search for the step's paths with the learned potential PET-MAD and D3(BJ) (151 atoms): 2,006 s on 16 vCPUs (Intel Xeon).", "starts for a second search with the learned potential PET-MAD and D3(BJ) (151 atoms): 763 s on 8 vCPUs (AMD EPYC).", "searches for saddles and their ends with a learned potential, and not DFT (151 atoms): 34 s on one shared H100.", "single points on a second search's paths with the learned potential PET-MAD and D3(BJ) (151 atoms): 145 s on 4 vCPUs (AMD EPYC).", "first guesses at the step's saddles with the learned potential PET-MAD and D3(BJ) (151 atoms): 692 s on 16 vCPUs (AMD EPYC).", "relaxations with a learned potential, and not DFT (151 atoms): 24 s on one shared H100.", "checks of the proposed structures with the learned potential PET-MAD and D3(BJ) (151 atoms): 22 s on 8 vCPUs (Intel Xeon).", "single points of a molecule or a capped cluster in HSE06-D3(BJ), ωB97M-V, r²SCAN+rVV10, in a triple-zeta basis, in PySCF, 5 runs (2 to 16 atoms): 10 to 98 s each on 8 vCPUs (AMD EPYC).", "CCSD(T) of a molecule or a capped cluster in a triple-zeta basis, with MP2 in a quadruple-zeta one, in PySCF, 2 runs (2 to 14 atoms): 10 to 154 s each on 8 vCPUs (AMD EPYC).", "CCSD(T) of a molecule or a capped cluster in a triple-zeta basis, with MP2 in a quadruple-zeta one, in PySCF, 3 runs (16 atoms): 232 to 279 s each on 16 vCPUs (AMD EPYC, Intel Xeon)."]}